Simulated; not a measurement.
{"formula": "La2O2(CO3)", "space_group": "Ama2", "property": "Seebeck coefficient against doping and temperature", "of": {"carriers": "holes"}, "method": {"name": "Boltzmann equation at a constant relaxation time, on r²SCAN's bands with spin–orbit coupling", "program": "The DFT code and BoltzTraP2 26.3.1", "known_error": "In our only tests with gaps over 1 eV in r²SCAN, on three oxides and TiCoSb, whose gaps reach 2.2 eV, it fell short of all 14 measured coefficients, typically by a third. Our checks add no k-points between the lines that a note describes, so a value can occasionally be off by several times what they show, above all where many bands cross near an edge, as in a supercell."}, "notes": ["Each mass is that of one parabolic band with as many holes and the same conductivity or Seebeck coefficient.", "The values without an axis are for grains of all orientations side by side.", "While one sign of carrier conducts, the coefficient depends on how the relaxation time changes with energy, and not on its length. The second set of values has scattering in proportion to the density of states, which in doped crystals missed measurements by more, nearly always falling short, and sometimes had the wrong sign.", "Doping only moves the Fermi level in the static crystal's bands, which is crude at 10²¹ per cm³. Phonon drag and polarons are left out, and whether the crystal can be so doped or so heated isn't calculated.", "The remaining notes are on the crystal's structure and ground state.", "The gap in r²SCAN is typically 20 to 30% too narrow, by our tests."], "caution": "Some of these results are doubtful; see the notes after them.", "structure": {"cell": {"a": 16.006, "b": 7.002, "c": 4.115}, "sites": [["La", "8c", 0.0953, 0.1672, 0], ["C", "4b", 0.25, 0.0358, 0.3905], ["O", "4b", 0.25, 0.1223, 0.1177], ["O", "8c", 0.0568, 0.3325, 0.5013], ["O", "8c", 0.179, 0.4941, 0.0213]], "relaxed_in": "r²SCAN", "starting_structure": "a calculated one from the Materials Project"}, "values": {"net_doping_per_cm3": [1e+18, 1e+19, 1e+20, 1e+21], "seebeck_coefficient_microvolt_per_K": {"300 K": [676, 478, 282, 104], "600 K": [752, 554, 356, 165], "900 K": [795, 597, 399, 204]}, "seebeck_coefficient_with_scattering_by_density_of_states_microvolt_per_K": {"300 K": [631, 433, 239, 68], "600 K": [708, 510, 312, 122], "900 K": [752, 553, 355, 161]}, "seebeck_coefficient_by_axis_microvolt_per_K": {"a": {"300 K": [null, null, null, 197], "600 K": [null, null, 449, 259], "900 K": [null, null, null, null]}, "b": {"300 K": [677, 479, 283, 99], "600 K": [745, 547, 349, 155], "900 K": [786, 587, 389, 193]}, "c": {"300 K": [675, 477, 281, 103], "600 K": [750, 551, 354, 162], "900 K": [790, 592, 394, 198]}}, "conductivity_over_relaxation_time_1e18_per_ohm_m_s": {"300 K": [0.011, 0.11, 1.1, 9.9], "600 K": [0.009, 0.09, 0.89, 8.1], "900 K": [0.0072, 0.072, 0.71, 6.5]}, "conductivity_over_relaxation_time_by_axis_1e18_per_ohm_m_s": {"a": {"300 K": [null, null, null, 0.92], "600 K": [null, null, 0.13, 1.5], "900 K": [null, null, null, null]}, "b": {"300 K": [0.014, 0.14, 1.4, 13], "600 K": [0.011, 0.11, 1.1, 9.9], "900 K": [0.0086, 0.086, 0.85, 7.7]}, "c": {"300 K": [0.018, 0.18, 1.8, 16], "600 K": [0.015, 0.15, 1.4, 13], "900 K": [0.011, 0.11, 1.1, 10]}}, "fermi_level_below_the_valence_band_top_eV": {"300 K": [-0.14, -0.08, -0.02, 0.07], "600 K": [-0.34, -0.22, -0.1, 0.04], "900 K": [-0.56, -0.38, -0.2, -0.01]}, "conductivity_mass_in_electron_masses": {"300 K": [2.6, 2.6, 2.6, 2.9], "600 K": [3.1, 3.1, 3.2, 3.5], "900 K": [3.9, 3.9, 4.0, 4.3]}, "seebeck_mass_in_electron_masses": {"300 K": [4.1, 4.1, 4.1, 3.8], "600 K": [3.7, 3.7, 3.7, 3.5], "900 K": [3.5, 3.5, 3.4, 3.3]}, "highest_power_factor_over_relaxation_time_1e10_W_per_m_K2_s": {"300 K": 12, "600 K": 22, "900 K": 27}, "doping_at_that_power_factor_per_cm3": {"300 K": 5e+20, "600 K": 9e+20, "900 K": 1e+21}, "seebeck_coefficient_at_that_power_factor_microvolt_per_K": {"300 K": 159, "600 K": 177, "900 K": 204}, "gap_of_these_bands_eV": 4.36}, "ground_state": {"method": "r²SCAN", "program": "dft", "energy_above_hull_meV_per_atom": 23, "magnetic_order": "none"}, "notes_on_the_results": {"notes": ["The bands have a gap of 4.36 eV, against a gap of 4.37 eV without spin–orbit coupling. r²SCAN puts empty f bands too low and filled ones too high, so these results would be unreliable if the narrow f bands of La lay near a band edge, which this calculation doesn't tell.", "The sums count the calculated bands' states within 1.2 eV of the band edges, with BoltzTraP2's limit on the Fermi function's argument (fd._FD_XMAX) set to 60. For the second set, our script finds the mean squared velocity at each energy in bins of 0.005 meV, on up to eight randomly shifted k-meshes.", "BoltzTraP2 interpolated the bands from 405 k-points that symmetry leaves distinct, and misses further points near the edges by about 1 meV. The crystal's lattice planes lie up to 16.0 Å apart, so each k-point near a band edge was put on a line of 16 across the zone, at right angles to those planes. As a check, the sums were repeated with lines of half as many, and with a Fourier series that is smoother from one line to the next, each time with other random shifts. That changes the given tables of Seebeck coefficients and conductivities by 5% or less, with a coefficient's size taken as at least 86 μV/K and at most 500. Any that it changes by over 5%, or doesn't give, is null, as is an axis's coefficient wherever its conductivity is. So is any mass or power factor that rests on one, or itself changes by over 10%, or whose best doping isn't settled.", "The highest power factor is sought among the dopings of 10¹⁷ to 10²¹ per cm³ that give the coefficient the carriers' own sign, and leave the Fermi level within 0.5 eV of the gap. At 900 K it is still rising at one of those limits.", "The remaining notes are on the crystal's structure and ground state.", "The crystal lies 23 meV per atom above another structure of this formula, one from the Materials Project in space group C2/c."]}, "run_times": {"this_property": ["r²SCAN+SOC single point with band energies, 2 runs (16 atoms, 48 k-points): 33 s (bands at 49 k-points) and 2.0 min (bands at 62 k-points) on 16 vCPUs (Intel Xeon).", "r²SCAN+SOC single point with band energies, 2 runs (16 atoms, 48 k-points, bands at 162 k-points): 2.9 to 4.3 min each on 16 vCPUs (Intel Xeon).", "BoltzTraP2, band interpolation and Boltzmann transport, 3 runs (16 atoms, 34 bands): from 40 s (225 irreducible k-points) to 92 s (405 irreducible k-points) on 4 vCPUs (AMD EPYC), summing to 3.1 min.", "Together these used 2.8 vCPU-hours."]}}